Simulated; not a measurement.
{"material": "amorphous Nb₀.₉Al₀.₁O₂.₄ on 4H-SiC", "family": "amorphous insulators on GaN and silicon carbide", "design": {"channel": "4H-SiC", "host": "Nb", "guest": "Al", "share": 0.1, "nitrogen": 0}, "what": "one cell of amorphous Nb₀.₉Al₀.₁O₂.₄", "formula": "Al3Nb27O72", "method": "Quenched from the melt with the learned potential PET-MAD, which also gave the vibrations, and relaxed with its cell in r²SCAN (our DFT code). The gap with vibrations is from one snapshot, so its difference from the gap at rest is noisy. A gap is at Γ. It passes over one filled level for every 20 anions, and up to as many empty ones that are spread over fewer than ten atoms. The number of empty levels that are passed over is 0 in r²SCAN, 0 in HSE06, and in dielectric-dependent PBE0 0 at rest and 4 in the snapshot. So those four gaps may not all end on the same level. With no empty level passed over in each, and the same filled ones, the gaps would be 3.42, 4.45, 5.34 and 5.05 eV. Our DFT code is version 0.2.0, and VASP is version 6.6.1, in our patched build r10. PET-MAD gives forces in two ways, as the gradient of its energy and by a quicker direct prediction, which needn't agree with it. This cell was quenched with the gradient, and the glasses in the method's own check against measurements with the direct forces. The optical permittivity is from r²SCAN in VASP.", "check_against_measurements": {"summary": "Barriers for holes were compared with 18 photoemission values from three groups, mostly of simple oxides on GaN. A change of insulator within one group's values was 0.63 eV off, against 1.03 eV for predicting no change, but among the metal oxides alone it was hardly better than predicting no change. Barriers for electrons failed the same check (1.6 eV off, no better than no change), and oxynitrides, the interface's own dipole and the other properties are unchecked.", "properties": {"barrier for holes": {"bar": "missed, with an error in a change of 0.63 eV, where 0.5 was allowed and predicting no change gives 1.03", "least_change_taken_as_resolved": "0.65 eV"}}, "failed": {"barrier for electrons": "an error in a change of 1.63 eV, against a bar of 0.50 and 1.60 for predicting no change"}}, "known_limit": "Against 12 measured cases on GaN and SiC, ten of this method's conduction edges were within about 0.8 eV, as often high as low. MgO's was about 3 eV too low, and that of an oxide of Al and Ti 1.5 eV too high. So a change in the barrier for electrons between insulators was no better than predicting none.", "caveats": ["By our own rule, a cell is partly crystallised if its cations' strongest Bragg peak is over half a perfect crystal's. Glassy ones have 0.15 to 0.4 of it, and some lie between.", "The hybrid's gaps of these glasses can miss those of real films by about 2 eV either way. Silica's is 9.9 eV against a measured 8.9 (Afanas'ev and Stesmans, 2000), and MgO's barriers on GaN are 2.3 eV for holes and 0.1 for electrons, against a measured 1.2 and 2.8 (Supardan and colleagues, 2019)."], "quench_ps": 13.8, "partly_crystallised": false, "density_g_cm3": 3.609, "optical_permittivity_zz": 3.792, "gap_ev": {"r2scan": 3.42, "hse06": 4.449, "dielectric_dependent_pbe0": 5.337, "dielectric_dependent_pbe0_with_vibrations": null}, "cations": {"Al": {"anions_around": 4.667, "median_bond_angstrom": 1.784}, "Nb": {"anions_around": 5.37, "median_bond_angstrom": 1.942}}, "largest_force_left_ev_angstrom": 0.027, "structure_from_learned_potential": {"lattice_angstrom": [[12.011, 0.0, 0.0], [0.0, 12.011, 0.0], [0.0, 0.0, 12.011]], "sites_fractional": [["O", 0.0044, 0.1293, 0.8271], ["Nb", 0.7705, 0.5715, 0.4215], ["Nb", 0.8151, 0.8673, 0.3467], ["O", 0.026, 0.3554, 0.8519], ["Nb", 0.2868, 0.7932, 0.3799], ["O", 0.5962, 0.1426, 0.5597], ["O", 0.7574, 0.0591, 0.8672], ["Nb", 0.8515, 0.2911, 0.3239], ["O", 0.9897, 0.5995, 0.1876], ["O", 0.7595, 0.8594, 0.5482], ["Nb", 0.9015, 0.3835, 0.6172], ["O", 0.6204, 0.979, 0.6894], ["O", 0.4206, 0.9067, 0.7066], ["O", 0.1364, 0.9224, 0.8854], ["O", 0.9446, 0.9205, 0.7534], ["Nb", 0.8842, 0.1266, 0.9402], ["O", 0.0077, 0.6966, 0.8626], ["O", 0.445, 0.6894, 0.8668], ["Nb", 0.1878, 0.0377, 0.532], ["O", 0.9417, 0.8877, 0.4354], ["O", 0.449, 0.4886, 0.5529], ["Nb", 0.5008, 0.7896, 0.7549], ["O", 0.8173, 0.4658, 0.3156], ["O", 0.9188, 0.5053, 0.7433], ["O", 0.651, 0.8247, 0.3062], ["O", 0.9135, 0.4874, 0.9877], ["O", 0.2365, 0.7375, 0.8341], ["O", 0.8776, 0.9017, 0.2134], ["O", 0.5342, 0.9535, 0.4902], ["O", 0.8368, 0.0495, 0.6062], ["Nb", 0.1458, 0.5972, 0.1864], ["O", 0.1278, 0.6222, 0.6808], ["Nb", 0.3954, 0.5385, 0.8875], ["O", 0.2376, 0.3575, 0.7298], ["O", 0.4218, 0.7069, 0.4291], ["O", 0.0905, 0.0158, 0.2311], ["O", 0.831, 0.7048, 0.3726], ["Nb", 0.6474, 0.1506, 0.1391], ["O", 0.913, 0.3464, 0.1735], ["Nb", 0.358, 0.3725, 0.6332], ["O", 0.5748, 0.0728, 0.0093], ["O", 0.1678, 0.5371, 0.3412], ["O", 0.2191, 0.7289, 0.2596], ["O", 0.1576, 0.2342, 0.1628], ["O", 0.1875, 0.8874, 0.6697], ["Nb", 0.1164, 0.7659, 0.9435], ["Nb", 0.7027, 0.0207, 0.5506], ["O", 0.1643, 0.1456, 0.4206], ["O", 0.3835, 0.6872, 0.6574], ["Nb", 0.6445, 0.434, 0.0109], ["Nb", 0.237, 0.3265, 0.0464], ["O", 0.0125, 0.4921, 0.5207], ["Nb", 0.1185, 0.2635, 0.7805], ["O", 0.588, 0.7153, 0.6456], ["O", 0.4928, 0.1066, 0.7943], ["Nb", 0.6052, 0.0208, 0.8661], ["O", 0.776, 0.1014, 0.0908], ["O", 0.2239, 0.7276, 0.5054], ["Nb", 0.4987, 0.632, 0.5358], ["O", 0.9745, 0.0569, 0.0423], ["O", 0.0363, 0.3056, 0.6344], ["O", 0.4067, 0.8826, 0.3047], ["O", 0.0459, 0.3251, 0.3544], ["O", 0.6173, 0.5943, 0.433], ["Nb", 0.5488, 0.9344, 0.3377], ["Nb", 0.4786, 0.0708, 0.6382], ["O", 0.9308, 0.157, 0.2975], ["O", 0.3714, 0.2975, 0.0832], ["Al", 0.8797, 0.4032, 0.8586], ["O", 0.8441, 0.306, 0.4793], ["Nb", 0.9093, 0.8817, 0.5958], ["Nb", 0.0889, 0.1602, 0.2795], ["O", 0.8592, 0.2725, 0.9532], ["Al", 0.9973, 0.9484, 0.1376], ["Nb", 0.2297, 0.735, 0.672], ["Nb", 0.8856, 0.4897, 0.1336], ["O", 0.5646, 0.0608, 0.2412], ["O", 0.9381, 0.7359, 0.6347], ["O", 0.7308, 0.004, 0.3892], ["O", 0.2042, 0.2395, 0.918], ["Nb", 0.1219, 0.429, 0.4402], ["O", 0.2564, 0.3778, 0.5098], ["O", 0.2751, 0.4681, 0.946], ["Nb", 0.0816, 0.9928, 0.7603], ["O", 0.4225, 0.2393, 0.6352], ["O", 0.5051, 0.5017, 0.9928], ["O", 0.5832, 0.8657, 0.874], ["O", 0.7261, 0.4392, 0.8873], ["Al", 0.988, 0.6318, 0.7285], ["O", 0.1865, 0.6636, 0.0481], ["O", 0.0451, 0.8338, 0.0651], ["O", 0.3422, 0.0544, 0.5617], ["O", 0.7172, 0.2416, 0.2691], ["O", 0.8306, 0.32, 0.7324], ["O", 0.4299, 0.46, 0.7641], ["O", 0.6203, 0.2915, 0.0645], ["O", 0.8009, 0.5154, 0.5564], ["O", 0.2129, 0.9266, 0.425], ["O", 0.1724, 0.117, 0.6944], ["O", 0.0427, 0.9956, 0.5835], ["O", 0.7257, 0.5156, 0.1154], ["O", 0.1782, 0.4574, 0.1374]]}, "structure_after_r2scan": {"lattice_angstrom": [[12.667, -0.351, 0.321], [-0.351, 11.672, 0.047], [0.321, 0.047, 11.66]], "sites_fractional": [["O", 0.0044, 0.1382, 0.8176], ["Nb", 0.7613, 0.5608, 0.4392], ["Nb", 0.8018, 0.8625, 0.3537], ["O", 0.0395, 0.3676, 0.852], ["Nb", 0.3034, 0.7984, 0.3663], ["O", 0.6048, 0.1403, 0.5752], ["O", 0.738, 0.0698, 0.86], ["Nb", 0.8523, 0.2811, 0.3295], ["O", 0.0071, 0.5893, 0.2095], ["O", 0.7569, 0.8518, 0.5608], ["Nb", 0.9064, 0.3819, 0.6206], ["O", 0.6049, 0.955, 0.7019], ["O", 0.4051, 0.9169, 0.7032], ["O", 0.1228, 0.9275, 0.879], ["O", 0.9316, 0.9272, 0.7603], ["Nb", 0.8721, 0.1213, 0.9249], ["O", 0.0123, 0.6973, 0.8533], ["O", 0.447, 0.6862, 0.8629], ["Nb", 0.1936, 0.0286, 0.526], ["O", 0.9238, 0.9063, 0.4313], ["O", 0.4157, 0.5054, 0.5231], ["Nb", 0.4949, 0.8091, 0.7518], ["O", 0.8104, 0.4605, 0.3266], ["O", 0.9264, 0.5052, 0.7454], ["O", 0.648, 0.8123, 0.3163], ["O", 0.9288, 0.4944, 0.9982], ["O", 0.2369, 0.7523, 0.8339], ["O", 0.8582, 0.8903, 0.2095], ["O", 0.5243, 0.9581, 0.5015], ["O", 0.8275, 0.0535, 0.6122], ["Nb", 0.1584, 0.5868, 0.1934], ["O", 0.132, 0.6332, 0.6695], ["Nb", 0.425, 0.5271, 0.8766], ["O", 0.2439, 0.3717, 0.7246], ["O", 0.4537, 0.7435, 0.4205], ["O", 0.066, 0.0094, 0.2169], ["O", 0.8227, 0.7004, 0.3855], ["Nb", 0.6524, 0.1554, 0.1487], ["O", 0.9126, 0.3494, 0.1812], ["Nb", 0.3536, 0.3725, 0.612], ["O", 0.5672, 0.1031, 0.0173], ["O", 0.1665, 0.5295, 0.3555], ["O", 0.2531, 0.7132, 0.2464], ["O", 0.1477, 0.2297, 0.1566], ["O", 0.1861, 0.8932, 0.6545], ["Nb", 0.1098, 0.7649, 0.9427], ["Nb", 0.6986, 0.0131, 0.5676], ["O", 0.1579, 0.1329, 0.4106], ["O", 0.387, 0.6985, 0.6594], ["Nb", 0.6662, 0.4513, 0.0212], ["Nb", 0.2443, 0.3187, 0.0408], ["O", 0.004, 0.4987, 0.5206], ["Nb", 0.1219, 0.2729, 0.775], ["O", 0.5789, 0.7252, 0.6456], ["O", 0.4906, 0.1151, 0.7883], ["Nb", 0.5884, 0.038, 0.8749], ["O", 0.7659, 0.1004, 0.0836], ["O", 0.2598, 0.7228, 0.4995], ["Nb", 0.4918, 0.6451, 0.5328], ["O", 0.9442, 0.0305, 0.0182], ["O", 0.0483, 0.3195, 0.6212], ["O", 0.4133, 0.9, 0.2902], ["O", 0.0424, 0.3159, 0.36], ["O", 0.6159, 0.581, 0.4573], ["Nb", 0.5492, 0.9198, 0.348], ["Nb", 0.4702, 0.0734, 0.6298], ["O", 0.9241, 0.1475, 0.2975], ["O", 0.3642, 0.2734, 0.0755], ["Al", 0.8981, 0.403, 0.8701], ["O", 0.8478, 0.2961, 0.4901], ["Nb", 0.9018, 0.8861, 0.5982], ["Nb", 0.0774, 0.1529, 0.2784], ["O", 0.8774, 0.2678, 0.9642], ["Al", 0.9748, 0.9382, 0.1286], ["Nb", 0.2385, 0.7456, 0.6731], ["Nb", 0.8939, 0.5004, 0.1482], ["O", 0.5769, 0.0499, 0.2508], ["O", 0.941, 0.7395, 0.6274], ["O", 0.7204, 0.9982, 0.4021], ["O", 0.2002, 0.2367, 0.9079], ["Nb", 0.1123, 0.4157, 0.4568], ["O", 0.2483, 0.3602, 0.5026], ["O", 0.3037, 0.4615, 0.9435], ["Nb", 0.0693, 0.9982, 0.7551], ["O", 0.4216, 0.2387, 0.6129], ["O", 0.5362, 0.5003, 0.9739], ["O", 0.5392, 0.8861, 0.8965], ["O", 0.7533, 0.434, 0.8996], ["Al", 0.9963, 0.6354, 0.7148], ["O", 0.1688, 0.6575, 0.0448], ["O", 0.0304, 0.821, 0.0661], ["O", 0.3379, 0.055, 0.5458], ["O", 0.7213, 0.2317, 0.2855], ["O", 0.8546, 0.3038, 0.7473], ["O", 0.4437, 0.46, 0.7372], ["O", 0.6369, 0.3126, 0.0952], ["O", 0.797, 0.5021, 0.5734], ["O", 0.2132, 0.9163, 0.4087], ["O", 0.1674, 0.123, 0.6814], ["O", 0.0407, 0.987, 0.5821], ["O", 0.7471, 0.5414, 0.1204], ["O", 0.2028, 0.4514, 0.1427]]}, "notes_on_the_results": {"why_null": "Values of dielectric_dependent_pbe0_with_vibrations that aren't known to be sound are left out."}, "run_times": ["r²SCAN and HSE06 on the channel's crystal in our DFT code (8 atoms): 8 s on 16 vCPUs (Intel Xeon).", "melt and quench of the insulator on the channel with PET-MAD, 10 runs (275 atoms): 995 to 2,035 s each on 16 vCPUs (AMD EPYC).", "r²SCAN relaxation of the stack in our DFT code, 10 runs (371 atoms): 245 to 726 s each on 16 vCPUs (AMD EPYC, Intel Xeon).", "melt, quench and vibrations of the glass with PET-MAD, on its energy's gradient, 6 runs (102 atoms): 2,949 to 3,103 s each on 4 vCPUs (AMD EPYC).", "r²SCAN relaxation of the glass in our DFT code, 6 runs (102 atoms): 189 to 676 s each on 16 vCPUs (AMD EPYC, Intel Xeon).", "levels of the glass in our DFT code, once with HSE06 and twice with dielectric-dependent PBE0, 6 runs (102 atoms): 336 to 571 s each on 16 vCPUs (AMD EPYC, Intel Xeon)."]}